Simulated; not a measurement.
{"formula": "ThRh", "space_group": "Cmcm", "property": "orbital make-up of the electronic states", "method": {"name": "r²SCAN, with Löwdin's projections of the states", "program": "our DFT code", "known_error": "In our tests on 61 crystals, our DFT code and VASP agreed within 0.05 eV on a centre and 1 point on a share nine times in ten, but another choice of orbitals often changes a share by 10 to 60% of itself, and typically moves a centre by 0.1 eV, or by 0.3 for an early metal's d and 0.7 for a metal's p."}, "notes": ["Our DFT code projects the states on free atoms' orbitals, made orthogonal by Löwdin's method, and our own script averages over energy, so counts and shares are approximate.", "A shell's centre is the mean energy of the middle 80% of its filled states, over all its element's atoms, and its marks are the means around their 10% and 90% points. Its count includes its share of the bonds, so a formally empty shell has one too.", "Energies are from the Fermi level, and states are counted down to −12 eV, or −17 for Th 6d. A shell may have gaps between its marks, so its centre is a mean and needn't be a level. Weight in a distant band can pull a mark far out, and the centre too.", "Densities of states are of both spins, and are converged to about 5%, except beside narrow peaks and in dips. Those at the Fermi level are averaged over about 0.1 eV, so beside a steep edge they take in its tail.", "The rest of the states lies in shells that aren't named, such as most elements' outer s, or in no orbital, as between the atoms. Most metals' empty p shells aren't projected on, so their neighbours' counts and shares take in part of that weight.", "The d shell of Th is wide enough to take in part of the neighbours' states, so its weight in the filled states and at the Fermi level can be too high.", "The f shell of Th is empty in the free atom, so its count is mixed in from other states, and its weight in the filled states and at the Fermi level depends much on the projection.", "These states are calculated without spin–orbit coupling, which would split Th 5f and Th 6d."], "caution": "The crystal's structure or ground state is in some doubt; see the notes after the results.", "structure": {"cell": {"a": 3.89, "b": 11.587, "c": 4.117}, "sites": [["Th", "4c", 0, 0.1353, 0.25], ["Rh", "4c", 0, 0.4013, 0.25]], "relaxed_in": "r²SCAN", "starting_structure": "a calculated one from the Materials Project"}, "values": {"filled_shells": {"Th 6d": {"electrons_per_atom": 2.7, "centre_eV": -2.62, "lower_mark_eV": -4.2, "upper_mark_eV": -0.5}, "Th 5f": {"electrons_per_atom": 0.6, "centre_eV": -2.24, "lower_mark_eV": -3.7, "upper_mark_eV": -0.4}, "Rh 4d": {"electrons_per_atom": 8.2, "centre_eV": -2.98, "lower_mark_eV": -4.0, "upper_mark_eV": -1.9}}, "states_at_the_fermi_level_per_eV_per_atom": 0.58, "mean_states_per_eV_per_atom_in_ranges_from_the_fermi_level": {"−1.5 to 0 eV": 0.52, "−0.3 to 0 eV": 0.53, "0 to 0.3 eV": 0.61, "0 to 1.5 eV": 0.96}, "shares_at_the_fermi_level_percent": {"Th 6d": 51, "Th 5f": 14, "Rh 4d": 13, "the rest": 22}, "states_at_the_fermi_level_per_eV_per_atom_of_its_element": {"Th 6d": 0.59, "Th 5f": 0.17, "Rh 4d": 0.15}}, "ground_state": {"method": "r²SCAN", "program": "our DFT code", "energy_above_hull_meV_per_atom": 0, "magnetic_order": "none"}, "notes_on_the_results": {"notes": ["Within 1.5 eV of the Fermi level the density of states, per eV and atom and averaged over about 0.1 eV, is highest (1.70) at +1.45 eV. Within 1.5 eV of the Fermi level it is lowest (0.30) at −0.85 eV.", "The remaining notes are on the crystal's structure and ground state.", "Learned potentials relaxed some other structures of this formula and put them higher, and DFT didn't calculate them, so one may still be lower."]}, "run_times": {"this_property": ["Our DFT code, r²SCAN single point with density of states (4 atoms, 900 k-points, 5,184-point k-mesh for the density of states): 13 s on 16 vCPUs (AMD EPYC)."]}}